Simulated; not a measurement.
{"formula": "Ba2SrTeO6", "space_group": "R-3", "property": "point defect", "of": {"defect": "K on Ba's site"}, "method": {"name": "DD-RSH-CAM supercell at one k-point, with the atoms held where r²SCAN left them after a search in PBEsol, and corrected for its size", "program": "VASP 6.6.1, with our DFT code for the band gap and the permittivities, and pydefect 0.10.1 for the correction", "known_error": "Four deep acceptors' levels were 0.4 to 1.2 eV deeper than measured."}, "notes": ["Charges from +1 to −1 were calculated, in a supercell of 60 atoms whose images lie 10.4 Å apart. There, at one mean-value k-point, away from Γ, VASP relaxed nine defect structures with PBEsol, and then, with r²SCAN, the best at each charge that the defect held. A relaxation stops, often at its first step in the second functional, once it is predicted to gain under 4 meV more in the first or 8 meV in the second, and that gain is counted. One that runs out of steps may have up to 50 meV left. The size correction (after Kumagai and Oba) uses a static permittivity of 15.0 to 19.5 by axis.", "VASP then ran DD-RSH-CAM on three of the defect's structures and on the perfect cell, with the atoms held. Those are the states that were stable in r²SCAN or might become so, and the hybrid hasn't tested any other charge. The valence-band top is the perfect cell's highest level, moved by r²SCAN's step from its k-point to the true top, and the gap of 7.0 eV is DD-RSH-CAM's by our DFT code. These values leave out spin–orbit coupling, which hardly changes the ground state's gap. DD-RSH-CAM's share of exact exchange falls from 100% at short range to 28% at long range, which is the inverse of the crystal's electronic permittivity, and is half way between at 0.3 Å.", "This K has no valence electron left to give once the defect's charge is −1, so at +1 the further holes are on the host's atoms. Only the nearest neighbours are listed, so longer bonds may be left out.", "The remaining notes are on the crystal's structure and ground state.", "The gap in r²SCAN is typically 20 to 30% too narrow, by our tests."], "caution": "Some of these results are doubtful; see the notes after them.", "structure": {"cell": {"a": 6.113, "c": 14.745}, "sites": [["Ba", "6c", 0, 0, 0.2516], ["Sr", "3a", 0, 0, 0], ["Te", "3b", 0, 0, 0.5], ["O", "18f", 0.0399, 0.4721, 0.2422]], "relaxed_in": "r²SCAN", "starting_structure": "a calculated one from the Materials Project"}, "values": {"host_band_gap_eV": 7.0, "stable_charges": [1, 0, -1], "further_charges_may_be_stable": true, "transition_levels": [{"charges": "+1/0", "above_valence_band_eV": 1.56, "below_conduction_band_eV": 5.44}, {"charges": "0/-1", "above_valence_band_eV": 1.81, "below_conduction_band_eV": 5.18}]}, "ground_state": {"method": "r²SCAN", "program": "our DFT code", "energy_above_hull_meV_per_atom": 0, "magnetic_order": "none"}, "notes_on_the_results": {"notes": ["As the Fermi level rises through the gap, the defect's charge goes from +1 to 0, then −1. (+1/0) lies 1.56 eV above the valence-band top and 5.44 eV below the conduction-band bottom. (0/−1) lies 1.81 eV above the valence-band top and 5.18 eV below the conduction-band bottom.", "Counting from the valence-band top, the study from r²SCAN's energies, in HSE06's gap of 5.3 eV, has (0/−1) at 1.03 eV. That puts (0/−1) 4.25 eV below HSE06's conduction-band bottom. That study's energy at a charge of 0 isn't plain r²SCAN's, whose self-interaction tends to spread a carrier. The trapped hole's energy is taken from its orbital, as calculated in the same structure without that carrier.", "At a charge of −1, it has 12 O at 2.89 to 3.37 Å, where Ba had 12 O at 2.78 to 3.36 Å. At a charge of 0, with one unpaired electron and 90% of the atoms' spin on two O, it has 12 O at 2.89 to 3.52 Å, where Ba had 12 O at 2.78 to 3.36 Å. At a charge of +1, it has 11 O at 2.72 to 3.36 Å, where Ba had 12 O at 2.78 to 3.36 Å (of which 1 O is now 3.62 Å away), and lies 0.3 Å off the site, and one O atom has moved 0.8 Å towards the defect's site, and two O have formed a bond of 1.53 Å.", "At a charge of 0, DD-RSH-CAM leaves a force of 1.3 eV/Å, net of any in the perfect cell, on an atom, so that state might gain up to some tenths of an eV by relaxing. With self-interaction taken out, the study in r²SCAN traps a hole 1.03 eV from the valence-band top, at a charge of 0. Methods can differ by half an eV or more on such a carrier, even on one structure.", "No starting structure put a second hole into the first one's distortion, so a state with two may lie lower than any here, which would deepen its level or add one.", "In the study in r²SCAN, the last hole at a charge of +1 is bound hardly more deeply, if at all, than one that traps itself in the perfect crystal, which gains 0.64 eV with its self-interaction avoided. So it may belong or pass to the host, and that charge may not be stable. In our tests on nine oxides of Zn, Cd or main-group metals, DD-RSH-CAM's gap was always wider than the measured one, by 0.7 eV on average. So this gap may be too wide, and levels may lie nearer one edge or both than is given."]}, "run_times": {"this_property": ["Our DFT code, r²SCAN DFPT permittivity and Born charges with their ground state (10 atoms, 4×4×4 k-mesh, further k-points of its own for the field's response): 9 s on 16 vCPUs (AMD EPYC).", "Our DFT code, RPA@r²SCAN dielectric matrix at one q-point with its ground state (10 atoms, 4 k-points, 664 empty bands, 150 eV screening cutoff): 9 s on 16 vCPUs (AMD EPYC).", "Our DFT code, DD-RSH-CAM single point (10 atoms, 3×3×3 k-mesh): 19 s on 16 vCPUs (AMD EPYC).", "Our DFT code, DD-RSH-CAM's screened stand-in single point with band energies (10 atoms, 3×3×3 k-mesh, bands at 4 k-points): 34 s on 16 vCPUs (AMD EPYC).", "Our DFT code, r²SCAN single point (10 atoms, 4×4×4 k-mesh): 6 s on 4 vCPUs (AMD EPYC).", "Our DFT code, HSE06 single point with band energies (10 atoms, 3×3×3 k-mesh, bands at 4 k-points): 30 s on 16 vCPUs (AMD EPYC).", "Our DFT code, r²SCAN single point with band energies (10 atoms, 5×5×5 k-mesh, bands at 4 k-points): 7 s on 4 vCPUs (AMD EPYC).", "Our DFT code, r²SCAN DFPT Γ-point phonons, permittivity and Born charges with their ground state (10 atoms, 4×4×4 k-mesh, further k-points of its own for the field's response): 24 s on 16 vCPUs (AMD EPYC).", "pydefect, finite-size charge corrections, 19 runs: 2 to 3 s each on 4 vCPUs, summing to 43 s.", "Its runs, timed or not, include those on the perfect crystal, and the semilocal search for the defect's structures."]}}